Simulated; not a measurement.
{"formula": "CsAg2YBr6", "space_group": "R3", "property": "Bader charges", "method": {"name": "r²SCAN+rVV10, with Bader's analysis of the density", "program": "our DFT code", "known_error": "In our tests on over 100 crystals, our DFT code's and VASP's mean charges of an element differed by 0.01 e in the median, and by about 0.3 e at most, in perchlorates, where our DFT code's match a calculation with all the electrons."}, "notes": ["A Bader charge is not an oxidation state: in a salt it's usually smaller, and in an alloy it also counts how the atoms share the space.", "Our own script averages the atoms' charges, and gives any maximum of the density on a bond between two like atoms of a non-metal or metalloid to those atoms.", "The remaining notes are on the crystal's structure and ground state.", "r²SCAN+rVV10 puts Cu's and Ag's filled d levels too high, so such a compound's gap is typically 1 to 2 eV too narrow, and can close."], "caution": "The crystal's structure or ground state is in some doubt; see the notes after the results.", "structure": {"cell": {"a": 7.359, "c": 20.321}, "sites": [["Cs", "3a", 0, 0, 0], ["Ag", "3a", 0, 0, 0.2044], ["Ag", "3a", 0, 0, 0.7303], ["Y", "3a", 0, 0, 0.5431], ["Br", "9b", -0.0014, 0.6555, 0.138], ["Br", "9b", 0.128, 0.3355, 0.2988]], "relaxed_in": "r²SCAN+rVV10", "starting_structure": "a calculated one from the Alexandria database"}, "values": {"mean_charges_e": {"Cs": 0.86, "Ag": 0.53, "Y": 2.09, "Br": -0.67}, "mean_basin_volumes_Å3": {"Cs": 38.5, "Ag": 20.9, "Y": 15.2, "Br": 36.8}}, "ground_state": {"method": "r²SCAN+rVV10", "program": "our DFT code", "energy_above_hull_meV_per_atom": 56, "magnetic_order": "none"}, "notes_on_the_results": {"notes": ["The remaining notes are on the crystal's structure and ground state.", "The crystal's relaxation moved far from the starting structure."]}, "run_times": {"this_property": ["Our DFT code, r²SCAN+rVV10 single point with Bader charges (10 atoms, 5×5×5 k-mesh): 54 s on 4 vCPUs (Intel Xeon)."]}}